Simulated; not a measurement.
{"material": "Pd₁₃Ga₅", "family": "compounds of solder joints and wire bonds", "design": {"compound": "Pd13Ga5", "pad": "Pd", "solder": "Ga"}, "formula": "Pd13Ga5", "started_from": "a structure of the plain compound from a list of calculated crystals, which a learned potential may have relaxed", "space_group_of_that_start": "C2/m", "method": "r²SCAN, at 0 K, with the cell and atoms relaxed and without spin–orbit coupling", "check_against_measurements": {"summary": "For plain compounds the change of volume passed its check against diffraction, where differences between two missed by 1.6 percentage points (root mean square, 106 crystals), or 2.1 for those of Fe and Co (19). Differences in the heat missed calorimetry's by 11 kJ for each mole of atoms on 44 crystals, and by 9 on 8 of Fe and Co. Young's modulus was compared with measurements on 15, one of them calculated in another structure, while Fe₃Al, tried later, gave no value. The energy above rivals is unchecked.", "properties": {"change of volume": {"bar": "met", "least_change_taken_as_resolved": "2.2 percentage points"}, "heat of reaction": {"bar": "missed, with an error in a change of 11 kJ for each mole of atoms, against a bar of 8 and 27 for predicting no change", "least_change_taken_as_resolved": "11.1 kJ/mol of atoms"}, "Young's modulus": {"bar": "missed, with an error in a ratio of a factor of 1.33, against a bar of 1.22 and 1.58 for predicting no change", "least_change_taken_as_resolved": "34%"}}}, "warnings": "The compound is in the lowest of the ordered structures that were tried, which isn't always the one that is known, and it may form only when hot or under pressure. Most measured compounds of Cu, Ni, Fe and Co give out more heat than is calculated, so a positive heat needn't mean that one doesn't form. The rivals are the elements and a list of binary compounds, calculated in the same way, with no solid solutions or ternary compounds. Phonons aren't tested.", "volume_change_on_forming_from_the_solid_elements_percent": -9.01, "heat_of_formation_kJ_per_mole_of_atoms": -54.72, "energy_above_its_rivals_kJ_per_mole_of_atoms": -0.42, "rivals_lowest_mixture_by_shares_of_the_atoms": {"Pd": 0.028, "Pd5Ga2": 0.972}, "largest_move_of_an_atom_on_relaxing_angstrom": 0.03, "largest_strain_of_the_cells_shape_percent": 0.2, "passes_the_test_of_stability": true, "test_of_stability": "On relaxing, no atom moves by over 0.6 Å and the cell's shape strains by at most 12%. The crystal also lies at most 5 kJ for each mole of atoms above its rivals, or, if the compound without additives already lies above its own rivals, at most 5 kJ more than that.", "volume_cubic_angstrom_per_atom": 14.656, "density_g_per_cm3": 10.902, "structure_before_relaxing": {"cell_angstrom": [[12.2818, -2.0443, 0.0], [12.2818, 2.0443, 0.0], [-1.1959, 0.0, 5.4057]], "symbols": ["Ga", "Ga", "Ga", "Ga", "Ga", "Pd", "Pd", "Pd", "Pd", "Pd", "Pd", "Pd", "Pd", "Pd", "Pd", "Pd", "Pd", "Pd"], "fractional_positions": [[0.0, 0.0, 0.0], [0.10606, 0.10606, 0.64471], [0.89394, 0.89394, 0.35529], [0.3235, 0.3235, 0.68892], [0.6765, 0.6765, 0.31108], [0.0, 0.0, 0.5], [0.11277, 0.11277, 0.12294], [0.88723, 0.88723, 0.87706], [0.21296, 0.21296, 0.59235], [0.78704, 0.78704, 0.40765], [0.22437, 0.22437, 0.10864], [0.77563, 0.77563, 0.89136], [0.33954, 0.33954, 0.17198], [0.66046, 0.66046, 0.82802], [0.42976, 0.42976, 0.62673], [0.57024, 0.57024, 0.37327], [0.45492, 0.45492, 0.15163], [0.54508, 0.54508, 0.84837]]}, "structure_after_relaxing": {"cell_angstrom": [[12.1518, -2.0277, -0.013], [12.1518, 2.0277, -0.013], [-1.1889, 0.0, 5.3545]], "symbols": ["Ga", "Ga", "Ga", "Ga", "Ga", "Pd", "Pd", "Pd", "Pd", "Pd", "Pd", "Pd", "Pd", "Pd", "Pd", "Pd", "Pd", "Pd"], "fractional_positions": [[0.0, 0.0, 0.0], [0.10576, 0.10576, 0.64728], [0.89424, 0.89424, 0.35272], [0.32279, 0.32279, 0.68886], [0.67721, 0.67721, 0.31114], [-0.0, -0.0, 0.5], [0.11271, 0.11271, 0.12466], [0.88729, 0.88729, 0.87534], [0.21187, 0.21187, 0.59138], [0.78813, 0.78813, 0.40862], [0.22476, 0.22476, 0.10983], [0.77524, 0.77524, 0.89017], [0.3401, 0.3401, 0.1695], [0.6599, 0.6599, 0.8305], [0.42879, 0.42879, 0.62391], [0.57121, 0.57121, 0.37609], [0.45545, 0.45545, 0.15049], [0.54455, 0.54455, 0.84951]]}, "hill_moduli_GPa": {"young": 143.8, "bulk": 168.5, "shear": 52.9}, "elastic_constants_in_the_relaxed_structures_axes_GPa": [[251.7, 149.6, 115.8, 0.0, 7.9, 0.0], [149.6, 244.3, 138.1, 0.0, 5.4, 0.0], [115.8, 138.1, 222.2, 0.0, -4.4, 0.0], [0.0, 0.0, 0.0, 69.9, 0.0, 4.0], [7.9, 5.4, -4.4, 0.0, 37.0, -0.0], [0.0, 0.0, 0.0, 4.0, -0.0, 61.8]], "elasticity": "Voigt order xx, yy, zz, yz, xz, xy, with engineering shears, from stresses under strains of about 1% with the atoms relaxed. The moduli are Hill's means for random grains.", "run_times": ["r²SCAN relaxation of the cell, 2 runs (18 atoms): 139 to 160 s each on 16 vCPUs (AMD EPYC, Intel Xeon).", "r²SCAN relaxation in a strained cell, 10 runs (18 atoms): 161 to 361 s each on 16 vCPUs (AMD EPYC).", "r²SCAN bands in the DFT code (18 atoms): 94 s on 16 vCPUs (Intel Xeon)."]}